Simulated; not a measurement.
{"material": "amorphous Si₃₆La₁₄Te₅₀ oxide", "nominal_atomic_percent": {"La": 4.78, "O": 65.87, "Si": 12.29, "Te": 17.06}, "how_its_cells_were_made": "The learned potential PET-MAD-S 1.6 cooled 6 melts of about 99 atoms (starting temperature 3400 to 4100 K) at 74 to 89 K/ps, with its pressure corrected to DFT's, to 45% of their starting temperature, and then to 300 K in a few ps. VASP, in r²SCAN+rVV10 without spin, then relaxed each glass's atoms and volume at 0 K. Springs kept the hot anions from pairing. So fast a quench leaves more disorder than a real glass has, and the composition may really crystallise or unmix.", "cell": "Number 6 of 6. One cell's values scatter about the glass's.", "atoms_in_the_cell": {"La": 4, "O": 64, "Si": 12, "Te": 17}, "structure": {"method": "A learned potential's quench, last relaxed in r²SCAN+rVV10 by our DFT code.", "cubic_cell_side_angstrom": 11.492, "positions_angstrom": {"La": [[6.2, 7.7, 7.71], [10.79, 1.28, 5.51], [2.13, 5.67, 10.1], [7.75, 8.82, 4.19]], "O": [[6.82, 4.29, 0.17], [6.57, 4.58, 5.12], [2.47, 5.15, 0.83], [10.4, 3.42, 10.85], [3.2, 5.11, 8.0], [1.38, 5.14, 3.35], [0.06, 3.44, 1.82], [4.65, 5.67, 3.61], [4.94, 1.62, 3.37], [11.41, 10.55, 5.98], [6.48, 10.39, 8.09], [5.07, 1.98, 10.76], [3.31, 8.17, 6.79], [4.42, 4.49, 10.38], [4.69, 6.04, 6.19], [8.9, 4.69, 6.25], [9.65, 1.39, 3.2], [7.54, 6.99, 5.71], [1.03, 10.4, 10.53], [2.77, 0.06, 3.48], [9.45, 2.85, 8.26], [7.83, 6.86, 0.88], [11.42, 5.63, 0.3], [0.69, 4.01, 8.81], [5.92, 9.02, 5.76], [1.43, 9.28, 3.96], [7.54, 3.02, 2.79], [2.91, 2.57, 9.05], [1.63, 7.92, 11.26], [4.86, 10.89, 10.25], [11.32, 3.76, 6.41], [5.31, 10.3, 3.41], [5.11, 1.12, 8.23], [9.09, 1.51, 0.7], [5.65, 0.2, 5.63], [10.47, 0.72, 9.96], [0.14, 11.38, 3.14], [3.98, 7.78, 9.32], [3.96, 8.17, 4.32], [10.12, 8.75, 4.1], [5.98, 7.68, 2.63], [2.66, 2.87, 2.71], [0.35, 0.93, 0.86], [3.34, 7.3, 2.03], [9.7, 8.05, 10.8], [8.53, 5.63, 3.71], [4.07, 3.63, 5.13], [8.32, 10.56, 5.74], [7.12, 8.11, 10.23], [2.84, 0.7, 11.47], [5.32, 6.54, 0.2], [0.82, 1.41, 7.42], [11.12, 9.31, 1.02], [1.97, 10.0, 1.52], [9.21, 4.64, 1.38], [8.41, 9.18, 1.71], [3.86, 10.29, 7.9], [7.22, 0.45, 2.94], [8.14, 1.73, 5.16], [1.51, 7.08, 8.07], [5.21, 0.18, 1.18], [0.76, 2.61, 4.29], [6.56, 5.71, 9.43], [8.54, 7.34, 8.18]], "Si": [[4.5, 7.22, 3.14], [8.06, 1.71, 3.54], [1.15, 3.53, 3.03], [5.01, 4.93, 5.01], [10.66, 4.29, 0.74], [1.57, 10.61, 2.97], [7.93, 5.5, 5.22], [5.6, 0.28, 2.73], [1.11, 9.32, 0.31], [4.44, 0.58, 11.31], [5.8, 5.24, 10.81], [5.09, 11.04, 8.64]], "Te": [[7.48, 4.81, 2.09], [4.43, 9.9, 5.11], [10.2, 0.23, 1.72], [1.05, 0.81, 10.59], [10.17, 4.48, 7.7], [9.74, 7.92, 1.21], [4.77, 2.89, 9.1], [1.63, 3.08, 7.44], [1.61, 6.42, 1.84], [9.19, 2.03, 10.32], [2.65, 8.8, 8.54], [7.24, 0.31, 6.6], [2.71, 6.28, 6.62], [0.07, 8.88, 5.25], [6.36, 8.11, 0.6], [3.29, 1.94, 4.25], [8.47, 6.72, 9.91]]}}, "density": {"method": "The volume that VASP's r²SCAN+rVV10 gave after the learned potential's quench.", "known_error": "It was 4% from the measured density (root mean square) in 45 oxide glasses and dense films.", "g_per_cm3": 4.47}, "thermal_conductivity": {"method": "Calculated by the harmonic theory of Allen and Feldman, in r²SCAN+rVV10 without spin, by our plane-wave PAW DFT code. That relaxed the cell's atoms again at its volume, to 0.003 eV/Å, and found its force constants by perturbation theory, at 500 eV and Γ. They were interpolated to 4×4×4 wavevectors, with the long-ranged forces of the Born charges. A mode's diffusivity sums its couplings to the others by the heat flux, and we gave that sum's delta function a Gaussian's standard deviation of 1.1 meV, which is four spacings of the lower half of the modes. The modes have Bose–Einstein statistics, and the structure is frozen at every temperature. Anharmonicity, the long free paths of sound waves, any electrons' heat and a film's interfaces are left out.", "known_error": "It usually reads low, and it failed its check on films. For about 55 bulk oxide glasses at room temperature, it gave a median 0.8 of the measured value, and 0.65 to 1.1 for eight in ten. About a quarter of those were measured as diffusivities, which we multiplied by our own heat capacities. For 19 oxide and nitride films the median was 0.8 too, but that range was 0.5 to 1.6, and it predicted the changes between one laboratory's films no better than assuming none. In–Zn and In–Ga–Zn oxides read 0.45 to 0.75, and no oxide of Hf or Zr could be checked. Other temperatures are nearly unchecked, and the cold values can be much lower still, as Si₃N₄'s was at 100 K.", "at_300_k_w_per_m_k": 0.461, "along_x_y_and_z_at_300_k_w_per_m_k": [0.464, 0.428, 0.49], "by_temperature_w_per_m_k": {"100 K": 0.276, "150 K": 0.351, "200 K": 0.4, "250 K": 0.435, "300 K": 0.461, "400 K": 0.495, "500 K": 0.516, "600 K": 0.529}}, "dielectric_response": {"method": "Perturbation theory in r²SCAN+rVV10 by our DFT code, on a shifted 2×2×2 mesh, with the ions' part from the harmonic modes at Γ. One soft mode can dominate that part in a cell.", "known_error": "These weren't themselves checked against measurements. In 356 oxide cells both constants were a median 2% above those of a method in VASP, whose static constant erred by about 25% against measured oxides. That one was 1.6 to 1.8 times too high for five of nine films with much La or Zr, and only 0.4 to 0.6 of the four highest measured constants, those of Nb₂O₅, SrTa₂O₆, LaLuO₃ and a bismuth borate.", "electronic_dielectric_constant": 3.39, "static_dielectric_constant": 13.4, "mean_born_charges_e": {"La": 4.15, "O": -1.95, "Si": 3.55, "Te": 3.86}}, "run_times": ["r²SCAN+rVV10 relaxation, perturbation theory with a field and Allen–Feldman sums in our DFT code (97 atoms): 574 s on 16 vCPUs (AMD EPYC)."]}